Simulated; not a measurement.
{"formula": "Ag2HgO2", "space_group": "P4_32_12", "property": "orbital make-up of the electronic states", "method": {"name": "r²SCAN, with Löwdin's projections of the states", "program": "our DFT code", "known_error": "In our tests on 61 crystals, our DFT code and VASP agreed within 0.05 eV on a centre and 1 point on a share nine times in ten, but another choice of orbitals often changes a share by 10 to 60% of itself, and typically moves a centre by 0.1 eV, or by 0.3 for an early metal's d and 0.7 for a metal's p."}, "notes": ["Our DFT code projects the states on free atoms' orbitals, made orthogonal by Löwdin's method, and our own script averages over energy, so counts and shares are approximate.", "A shell's centre is the mean energy of the middle 80% of its filled states, over all its element's atoms, and its marks are the means around their 10% and 90% points. Its count includes its share of the bonds, so a formally empty shell has one too.", "What a shell has below the lowest energy that is counted, as in the 2s bands of N, O and F, is left out, so its count can be short.", "Energies are from the valence-band top, and states are counted down to −12 eV, or −17 for Hg 5d. A shell may have gaps between its marks, so its centre is a mean and needn't be a level. Weight in a distant band can pull a mark far out, and the centre too.", "The shares of the highest filled and the lowest empty state are means over any states that are degenerate with them. Those within 0.3 eV can differ, since a flatter band nearby can outweigh that state.", "The rest of the states lies in shells that aren't named, such as most elements' outer s, or in no orbital, as between the atoms. Most metals' empty p shells aren't projected on, so their neighbours' counts and shares take in part of that weight.", "These states are calculated without spin–orbit coupling, which would split Hg 5d.", "The remaining notes are on the crystal's structure and ground state.", "r²SCAN puts Cu's and Ag's filled d levels too high, so such a compound's gap is typically 0.8 to 1.5 eV too narrow, and can close."], "structure": {"cell": {"a": 6.222, "c": 8.371}, "sites": [["Ag", "8b", 0.0015, 0.2456, 0.1221], ["Hg", "4a", 0.7888, 0.7888, 0], ["O", "8b", 0.1233, 0.2519, 0.7334]], "relaxed_in": "r²SCAN", "starting_structure": "a measured one from the Crystallography Open Database"}, "values": {"filled_shells": {"Ag 4d": {"electrons_per_atom": 9.7, "centre_eV": -3.27, "lower_mark_eV": -4.8, "upper_mark_eV": -1.6}, "Hg 5d": {"electrons_per_atom": 9.7, "centre_eV": -6.19, "lower_mark_eV": -7.3, "upper_mark_eV": -3.9}, "O 2p": {"electrons_per_atom": 5.1, "centre_eV": -3.35, "lower_mark_eV": -6.8, "upper_mark_eV": -0.8}}, "shares_within_0.3_eV_of_the_valence_band_top_percent": {"Ag 4d": 45, "O 2p": 42, "Hg 5d": 3, "the rest": 10}, "shares_within_0.3_eV_of_the_conduction_band_bottom_percent": {"O 2p": 37, "Ag 4d": 17, "Hg 5d": 11, "the rest": 34}, "shares_of_the_highest_filled_state_percent": {"Ag 4d": 48, "O 2p": 43, "Hg 5d": 2, "the rest": 7}, "shares_of_the_lowest_empty_state_percent": {"O 2p": 41, "Ag 4d": 18, "Hg 5d": 14, "the rest": 27}}, "ground_state": {"method": "r²SCAN", "program": "our DFT code", "energy_above_hull_meV_per_atom": 0, "magnetic_order": "none"}, "run_times": {"this_property": ["Our DFT code, r²SCAN single point with density of states (20 atoms, 100 k-points, 567-point k-mesh for the density of states): 44 s on 16 vCPUs (AMD EPYC)."]}}